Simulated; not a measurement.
{"formula": "InNbB2O6", "space_group": "Pmn2_1", "property": "piezoelectric response", "method": {"name": "r²SCAN, from the Berry phases and stresses of strained cells, the Born charges and the vibrations at Γ, at 0 K", "program": "dft", "known_error": "In our tests of r²SCAN on three crystals like wurtzite, d₃₃ was 2 to 20% from the measured one, and a soft crystal's coefficients, or those whose electrons' and atoms' parts largely cancel, can be much further off."}, "notes": ["The remaining notes are on the crystal's structure and ground state.", "The gap in r²SCAN is typically 20 to 30% too narrow, by our tests."], "caution": "Some of these results are doubtful; see the notes after them.", "values": {"largest_longitudinal_e_C_per_m2": null, "largest_longitudinal_d_pC_per_N": null, "largest_shear_d_pC_per_N": null, "size_of_hydrostatic_d_pC_per_N": null, "largest_longitudinal_g_mV_m_per_N": null, "largest_thickness_coupling_k2_percent": null, "largest_shear_thickness_coupling_k2_percent": null, "largest_clamped_film_e31f_C_per_m2": null, "largest_harvesting_figure_GPa": null, "e_C_per_m2": null, "d_pC_per_N": null}, "structure": {"cell": {"a": 7.544, "b": 3.966, "c": 9.432}, "sites": [["In", "2a", 0, 0.1335, 0], ["Nb", "2a", 0, 0.6795, 0.3902], ["B", "4b", 0.1652, 0.471, 0.6785], ["O", "2a", 0, 0.1303, 0.3936], ["O", "2a", 0, 0.4117, 0.7413], ["O", "4b", 0.1799, 0.6187, 0.5497], ["O", "4b", 0.1912, 0.6289, 0.2532]], "relaxed_in": "r²SCAN", "starting_structure": "a calculated one from the Open Quantum Materials Database"}, "ground_state": {"method": "r²SCAN", "program": "dft", "energy_above_hull_meV_per_atom": 55, "magnetic_order": "none"}, "notes_on_the_results": {"notes": ["No reliable coefficients were found. The lowest vibration at Γ has a frequency of 27i cm⁻¹, which is within its error of zero, so the calculation can't tell whether the crystal would distort. That vibration's kinetic energy is 73% O, 14% B and 12% Nb."]}, "run_times": {"this_property": ["r²SCAN DFPT Γ-point phonons, permittivity and Born charges with their ground state (20 atoms, 60 k-points, further k-points of its own for the field's response): 1.8 min on 16 vCPUs (Intel Xeon)."]}}